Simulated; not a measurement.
{"formula": "PtCu6Zn", "space_group": "P4/mmm", "property": "Bader charges", "method": {"name": "r²SCAN, with Bader's analysis of the density", "program": "our DFT code", "known_error": "In our tests on over 100 crystals, our DFT code's and VASP's mean charges of an element differed by 0.01 e in the median, and by about 0.3 e at most, in perchlorates, where our DFT code's match a calculation with all the electrons."}, "notes": ["A Bader charge is not an oxidation state: in a salt it's usually smaller, and in an alloy it also counts how the atoms share the space.", "Our own script averages the atoms' charges, and gives any maximum of the density on a bond between two like atoms of a non-metal or metalloid to those atoms.", "Electrons between the atoms, as in an electride, count as an atom's unless the density has a maximum there.", "The values leave out spin–orbit coupling."], "values": {"mean_charges_e": {"Pt": -0.74, "Cu": 0.08, "Zn": 0.26}, "mean_basin_volumes_Å3": {"Pt": 17.7, "Cu": 11.4, "Zn": 11.7}}, "structure": {"cell": {"a": 5.171, "c": 3.654}, "sites": [["Pt", "1a", 0, 0, 0], ["Cu", "2f", 0, 0.5, 0], ["Cu", "4k", 0.2543, 0.2543, 0.5], ["Zn", "1c", 0.5, 0.5, 0]], "relaxed_in": "r²SCAN", "starting_structure": "a calculated one from the Alexandria database"}, "ground_state": {"method": "r²SCAN", "program": "our DFT code", "energy_above_hull_meV_per_atom": 45, "magnetic_order": "none"}, "run_times": {"this_property": ["Our DFT code, r²SCAN single point with Bader charges (8 atoms, 882 k-points): 37 s on 4 vCPUs (AMD EPYC)."]}}